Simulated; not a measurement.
{"formula": "Ti4Mo2Au3C3", "space_group": "C2/c", "property": "plasma frequency and Fermi velocity", "method": {"name": "r²SCAN", "program": "The DFT code and BoltzTraP2 26.3.1", "known_error": "In our tests on 28 metals, its plasma frequencies missed the measured ones by 13% in the median and were mostly too high, most of all in the magnets Fe and FeSn, at 1.7 and 2.6 times the measured."}, "notes": ["BoltzTraP2 interpolated the bands from 1313 irreducible k-points. The sums over the Fermi surface are at 300 K, without spin–orbit coupling. The plasma frequency is Drude's, unscreened. All electrons are taken to have one mean free path λ, which isn't calculated. Correlations that make electrons heavier are left out."], "values": {"plasma_frequency_eV": 2.36, "rms_fermi_velocity_1e5_m_per_s": 2.52, "resistivity_times_mean_free_path_1e-16_ohm_m2": 24.5, "lowest_plasma_frequency_eV": 1.4, "highest_plasma_frequency_eV": 2.76, "resistivity_times_mean_free_path_along_best_axis_1e-16_ohm_m2": 18.9, "resistivity_times_mean_free_path_along_worst_axis_1e-16_ohm_m2": 54.0}, "structure": {"cell": {"a": 9.171, "b": 5.32, "c": 13.891, "beta": 102.52}, "sites": [["Ti", "8f", 0.1121, 0.0796, 0.0879], ["Ti", "8f", 0.2196, 0.0859, 0.412], ["Mo", "8f", 0.0606, 0.4146, 0.922], ["Au", "4e", 0, 0.9041, 0.25], ["Au", "8f", 0.161, 0.4203, 0.2488], ["C", "4c", 0.25, 0.25, 0], ["C", "8f", 0.0851, 0.244, 0.5]], "relaxed_in": "r²SCAN", "starting_structure": "a calculated one from the Open Quantum Materials Database"}, "ground_state": {"method": "r²SCAN", "program": "dft", "energy_above_hull_meV_per_atom": 71, "magnetic_order": "none"}, "notes_on_the_results": {"notes": ["The plasma frequency is 2.76 eV along b, 2.68 along a and 1.40 normal to the ab plane, with a root mean square of 2.36. On their own k-mesh, these sums have 0.46 states per eV and atom at the Fermi level.", "The resistivity times λ is 18.9 × 10⁻¹⁶ Ω m² along a, 19.6 along b and 54.0 normal to the ab plane, with a harmonic mean of 24.5."]}, "run_times": {"this_property": ["r²SCAN single point with band energies, 8 runs (24 atoms, 180 k-points): from 23 s (bands at 189 k-points) to 2.9 min (bands at 320 k-points) on 16 vCPUs, summing to 14 min.", "BoltzTraP2, band interpolation and Boltzmann transport, 4 runs (24 atoms, 10 bands): from 3 s (70 irreducible k-points) to 9 s (1,313 irreducible k-points) on 4 vCPUs (Intel Xeon), summing to 18 s.", "Together these used 3.8 vCPU-hours."]}}